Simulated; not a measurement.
{"formula": "Cm2PN4", "space_group": "Pnma", "property": "electric field gradients and quadrupole couplings", "method": {"name": "r²SCAN", "program": "dft", "known_error": "In our tests on 74 crystals, none a known magnet or with a U, 83 quadrupole couplings lay typically 10% from the measured ones, but small ones can be far off, and in four salts with nearly degenerate d orbitals Fe's Mössbauer splittings were mostly 1.6 to 3 times too large."}, "notes": ["Spin–orbit coupling is left out, which can move the gradients at and beside Cm. In our tests it moved some heavy elements' by next to nothing, and Bi's in Bi₂Se₃ by over half.", "The gradients are those of the magnetic state, whose order, uneven filling of the orbitals or slight distortion can give a site a gradient or an asymmetry that the structure's symmetry forbids. An NQR line leaves out the hyperfine field of that order, which would split it.", "The remaining notes are on the crystal's structure and ground state.", "Nearly all the compounds of Cm from which the hull is built are copies of like elements' compounds, so a missing competing phase is likelier than usual.", "r²SCAN can choose the wrong magnetic order in a metal."], "caution": "Some of these results are doubtful; see the notes after them.", "values": {"sites": null}, "structure": {"cell": {"a": 6.857, "b": 5.454, "c": 9.572}, "sites": [["Cm", "4c", -0.003, 0.25, 0.1961], ["Cm", "4c", 0.1541, 0.25, 0.5713], ["P", "4c", 0.2201, 0.25, 0.9206], ["N", "4c", 0.313, 0.25, 0.0795], ["N", "4c", 0.4845, 0.25, 0.5779], ["N", "8d", 0.1929, 0.5044, 0.3488]], "relaxed_in": "r²SCAN", "starting_structure": "a guess, made by putting other elements into another crystal's structure, with its cell estimated from like compounds, by learned potentials and a fit to DFT's volumes"}, "ground_state": {"method": "r²SCAN", "program": "dft", "energy_above_hull_meV_per_atom": 0, "magnetic_order": "ferromagnetic"}, "notes_on_the_results": {"notes": ["The gradients are for atoms at rest. Vzz is the tensor's principal value of largest size, in 10²¹ V/m², and η its asymmetry. C_Q is the size of eQVzz/h, for ¹⁴N, which has spin 1 and Q = +20.44 mb (Stone, IAEA, INDC(NDS)-0833, 2021). A site's number counts its element's sites in the structure's order. None is given as a value, since a gradient at N didn't settle.", "At N1, Vzz = −1.08 at 51° to its shortest bond (to P) and η = 0.33, so ¹⁴N has C_Q = 0.535 MHz and its highest NQR line at 0.445 MHz.", "The gradient at N2 didn't settle, since its Vzz of about +0.12 changes by 0.05 on a coarser mesh of k-points.", "At N3, Vzz = +1.17 at 76° to its shortest bond (to P) and η = 0.48, so ¹⁴N has C_Q = 0.580 MHz and its highest NQR line at 0.505 MHz.", "By Löwdin's projections, N1's p orbital along the axis of Vzz holds 1.42 electrons, and the two across it 1.40 each on average; N3's p orbital along the axis of Vzz holds 1.41 electrons, and the two across it 1.42 each on average. These counts move charge from anions to cations, so they compare only between sites with like neighbours, and to about 0.03 electron. In our tests an imbalance of under 0.2 electron followed the gradient poorly.", "Vzz at other sites: Cm1 +41.3, Cm2 −41.0, P +1.72. Vzz at Cm is unsure, since the f shell may be partly filled, and this calculation can't be relied on for which of its orbitals are filled.", "At another element's site that isn't called unsure, a coarser mesh of k-points may change the gradient by up to a quarter, or by 0.04 × 10²¹ V/m² where it is small.", "The remaining notes are on the crystal's structure and ground state.", "The ground state's Fermi level lies about 0.8 eV below a gap of about 1.7 eV, with 4 holes between them for every 28 atoms."]}, "run_times": {"this_property": ["r²SCAN single point with electric field gradients, 2 runs (28 atoms, spin-polarised): 2.2 min (160 k-points) and 2.4 min (280 k-points) on 16 vCPUs (Intel Xeon).", "r²SCAN single point (28 atoms, 240 k-points, spin-polarised): 3.2 min on 16 vCPUs (Intel Xeon).", "Together these used 2.1 vCPU-hours."]}}